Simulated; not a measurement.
{"material": "amorphous SiO₂/largely crystalline HfO₂ with an oxide layer of 50% Nb and 50% P", "family": "dipole layers between amorphous silica and largely crystalline hafnia", "design": {"dopant": "P", "codopant": "Nb", "share": 50}, "added_cations_1e14_per_cm2": {"Nb": 3.63, "P": 3.63}, "method": "Learned potentials made this structure. NEP89 quenched the two films, and PET-MAD relaxed them, and then, with every mass set to 25 u, melted the middle of the stack at 5000 K, held it at 3200 K for 4.5 ps, cooled it to 1400 K in 9 ps and then to 100 K, and relaxed it. r²SCAN at 500 eV (PAW, Γ point, dipole correction) then relaxed it for up to 12 steps, towards 0.12 eV/Å. Atoms tagged 0 stayed where the potentials put them, and those tagged 2 moved as one body. The undoped stacks' and crystalline oxides' values were calculated beforehand in the DFT code, with the same PAW files. A threshold shift is the vacuum step of a blank, which is the same stack with a layer of HfO₂, less this stack's. In trials with P alone, no chain of bonds joined the silica to the hafnia in 3 of 16 cells. The shift of such a cell is that of two separate faces with the oxide between them, and not of a bonded gate stack.", "check_against_measurements": "This method missed its check: for six elements, differences between mean shifts were 0.32 V off, where 0.25 was allowed and predicting no change gives 0.44. That supports a large change's direction, and not its size. The other quantities are unchecked. No measured shift was compared for Nb. No measured shift was compared for P.", "limits": "There is no silicon channel, gate metal or fixed charge, and the layer was put at the interface by hand. The potentials have no explicit long-range electrostatics. PET-MAD's energies favour large dipoles more than r²SCAN's do, so it probably exaggerates differences between layers. The slab's free faces can set its gap. The melt's height is fixed by an assumed volume for each oxide, which the added thickness mostly repeats.", "note": "This is one small glass. Its step scatters from glass to glass by 0.6 to 1.2 V, depending on the layer, so only the mean of many is a prediction. A state's shares are as the DFT code divides it among the atoms, and another division would give other shares.", "zero_of_the_shifts": "The blank only adds HfO₂ to HfO₂, which should shift nothing, yet its vacuum step lies 0.26 ± 0.05 V from that of the stack with no layer, for an unknown cause. So the zero of these shifts is unsure by about that much, and those from the blank were mostly more negative than the measured ones.", "threshold_shift_of_all_cells_V": {"mean": -0.368, "standard_error": 0.099, "cells": 125, "mean_from_the_stack_with_no_layer": -0.098}, "r2SCAN": {"vacuum_step_hafnia_less_silica_eV": -1.234, "slab_gap_eV": 3.228, "highest_filled_state_shares": {"Si": 0.0, "O": 0.93, "Hf": 0.06, "P": 0.0, "Nb": 0.01}, "lowest_empty_state_shares": {"Si": 0.0, "O": 0.35, "Hf": 0.02, "P": 0.0, "Nb": 0.62}, "threshold_shift_V": -0.858, "largest_force_left_eV_per_angstrom": 0.095, "dopants": {"Nb": {"effective_coordination_number": 5.03, "oxygen_bond_angstrom": 1.94, "share_of_its_oxygens_on_Si": 0.12, "share_of_its_oxygens_on_Hf": 0.65}, "P": {"effective_coordination_number": 3.93, "oxygen_bond_angstrom": 1.539, "share_of_its_oxygens_on_Si": 0.12, "share_of_its_oxygens_on_Hf": 0.75}}, "Si_O_Si_bridges": 46, "oxygens_on_one_Si": 4, "O_O_bonds": 0}, "structure_from_the_learned_potentials": {"cell_angstrom": [10.5, 10.5, 30.0], "elements": "Si O Si Si Si O O O O Si O O Si O O O O O Si O O Si O O Si Si O Si O Si O O O O Si O O Si O Si O O O Si Si O Si Si Si O Si O O O Si O O O O O O O O Si O O O O O Si O O O Hf Hf Hf Hf Hf Hf O Hf O Hf O O O O O Hf Hf O O O O Hf O O O Hf O O O O O Hf O O O O Hf Hf Hf Hf O O O O O O O O Hf O Hf O O O Hf O O O O Hf O O O O Hf O Hf O O Hf O O O P O O O O O P P O Nb O O O O O O O P O Nb O O O O Nb Nb", "tags": "1111011000111011111000110010011000100100011110010011110001100100001101111212212111112121222112222111121212112122121122111121122111221122222212221111111111111111111111111111", "positions_angstrom": [[8.444, 9.103, 11.842], [8.116, 0.198, 11.901], [5.98, 7.532, 11.612], [2.33, 7.392, 9.442], [8.864, 7.868, 6.308], [9.891, 2.143, 11.768], [1.568, 6.297, 10.359], [5.533, 2.681, 6.645], [7.373, 4.471, 6.005], [2.384, 2.802, 8.861], [1.168, 8.573, 14.56], [9.374, 4.074, 10.223], [4.663, 5.058, 12.688], [10.433, 10.126, 8.536], [4.682, 10.277, 10.563], [8.655, 1.306, 9.652], [8.716, 8.532, 10.316], [3.125, 1.606, 9.642], [7.808, 7.548, 9.362], [9.747, 3.645, 5.356], [7.304, 3.575, 8.449], [9.928, 2.061, 5.736], [5.868, 6.03, 12.201], [9.701, 8.754, 12.798], [4.35, 5.27, 8.765], [6.373, 3.944, 7.156], [2.592, 8.726, 10.301], [0.784, 9.171, 7.524], [3.167, 4.187, 8.646], [1.636, 5.715, 11.879], [0.924, 4.276, 11.952], [6.188, 0.344, 5.626], [8.029, 0.079, 7.472], [1.421, 7.861, 8.21], [0.103, 3.342, 10.942], [2.064, 2.247, 7.398], [4.922, 0.519, 7.979], [5.866, 3.349, 10.834], [10.311, 8.581, 6.387], [8.949, 4.845, 6.138], [3.718, 6.763, 8.845], [0.816, 6.669, 12.868], [7.162, 8.293, 12.403], [8.526, 4.575, 8.986], [4.58, 0.954, 9.486], [1.906, 10.106, 6.841], [2.13, 1.106, 6.264], [8.437, 1.639, 11.218], [5.07, 1.144, 6.479], [5.334, 5.141, 7.497], [3.65, 9.327, 11.353], [4.54, 8.146, 11.964], [5.59, 2.106, 9.874], [7.993, 5.968, 9.57], [7.746, 10.481, 5.866], [3.649, 1.097, 5.681], [9.071, 6.394, 5.633], [5.317, 4.695, 9.997], [4.984, 3.55, 12.19], [9.815, 1.931, 7.366], [0.899, 1.515, 5.266], [7.392, 1.273, 19.786], [9.45, 4.824, 7.695], [9.256, 0.728, 8.304], [8.181, 7.773, 7.793], [7.981, 8.925, 5.426], [3.196, 5.565, 12.26], [7.337, 2.846, 11.404], [8.751, 1.072, 5.149], [0.046, 7.76, 13.755], [6.298, 7.718, 10.003], [1.046, 2.944, 9.714], [1.513, 4.228, 18.599], [6.992, 9.226, 24.422], [4.992, 7.262, 19.296], [8.742, 6.642, 23.323], [5.239, 1.391, 23.32], [3.599, 4.669, 20.82], [5.239, 6.64, 23.324], [4.975, 5.583, 16.632], [6.999, 5.078, 20.712], [5.156, 0.989, 21.144], [6.653, 4.352, 16.908], [8.475, 3.748, 20.878], [1.738, 0.021, 24.791], [9.995, 2.239, 15.524], [10.494, 5.234, 22.844], [1.779, 3.884, 21.099], [10.491, 9.229, 24.423], [1.739, 6.641, 23.327], [10.487, 10.483, 22.839], [9.746, 5.654, 19.168], [4.289, 0.443, 18.772], [3.488, 10.478, 22.836], [10.491, 3.977, 24.425], [6.991, 2.504, 23.033], [1.738, 2.827, 24.848], [5.131, 6.271, 21.176], [8.061, 9.832, 16.97], [8.896, 3.757, 17.291], [6.948, 3.772, 18.867], [8.742, 8.078, 24.85], [5.086, 3.078, 17.402], [5.239, 0.019, 24.793], [5.446, 2.254, 19.43], [10.491, 7.759, 23.032], [8.558, 8.847, 21.007], [2.746, 5.091, 15.854], [8.738, 0.02, 24.797], [3.556, 10.175, 20.701], [8.741, 1.391, 23.322], [3.491, 9.227, 24.421], [7.035, 9.938, 20.673], [1.74, 8.081, 24.851], [5.313, 8.902, 20.505], [6.898, 6.521, 19.196], [6.992, 10.477, 22.837], [3.489, 7.753, 23.035], [3.558, 3.011, 19.489], [6.172, 0.094, 16.751], [8.688, 6.302, 21.258], [3.252, 4.096, 17.565], [10.49, 2.511, 23.03], [10.36, 4.767, 20.774], [2.988, 8.225, 19.498], [6.991, 7.754, 23.034], [8.737, 5.269, 24.794], [8.764, 2.582, 19.096], [5.424, 3.697, 20.924], [1.73, 6.544, 21.024], [5.24, 2.827, 24.847], [3.486, 5.226, 22.841], [8.914, 7.488, 19.475], [3.867, 5.572, 19.001], [6.988, 5.228, 22.839], [3.489, 2.504, 23.033], [5.238, 5.268, 24.797], [3.489, 3.976, 24.424], [8.742, 2.828, 24.85], [1.737, 1.393, 23.319], [10.374, 2.725, 20.284], [5.24, 8.078, 24.847], [6.99, 3.975, 24.422], [1.74, 5.27, 24.804], [10.03, 10.19, 16.531], [9.564, 6.972, 14.827], [1.681, 7.965, 20.334], [7.662, 8.482, 15.468], [2.285, 2.198, 17.365], [7.486, 3.12, 15.451], [2.33, 10.069, 16.689], [0.09, 1.54, 18.292], [4.007, 5.886, 15.41], [8.722, 2.62, 16.225], [7.617, 5.98, 16.035], [1.559, 2.46, 19.385], [3.799, 7.28, 14.995], [8.225, 1.473, 17.184], [0.423, 8.102, 19.508], [4.262, 10.101, 15.079], [2.842, 10.0, 12.572], [9.052, 7.679, 17.254], [4.861, 8.318, 17.558], [8.455, 7.23, 15.904], [1.863, 9.056, 21.38], [4.473, 10.011, 17.046], [4.717, 4.986, 14.313], [2.153, 1.125, 20.682], [7.632, 9.206, 18.762], [1.618, 0.972, 14.681], [2.535, 9.895, 14.45], [0.935, 0.904, 16.56]]}, "structure_after_r2SCAN": {"cell_angstrom": [10.5, 10.5, 30.0], "elements": "Si O Si Si Si O O O O Si O O Si O O O O O Si O O Si O O Si Si O Si O Si O O O O Si O O Si O Si O O O Si Si O Si Si Si O Si O O O Si O O O O O O O O Si O O O O O Si O O O Hf Hf Hf Hf Hf Hf O Hf O Hf O O O O O Hf Hf O O O O Hf O O O Hf O O O O O Hf O O O O Hf Hf Hf Hf O O O O O O O O Hf O Hf O O O Hf O O O O Hf O O O O Hf O Hf O O Hf O O O P O O O O O P P O Nb O O O O O O O P O Nb O O O O Nb Nb", "tags": "1111011000111011111000110010011000100100011110010011110001100100001101111212212111112121222112222111121212112122121122111121122111221122222212221111111111111111111111111111", "positions_angstrom": [[8.488, 9.141, 11.821], [8.139, 0.23, 11.887], [6.009, 7.6, 11.607], [2.35, 7.43, 9.448], [8.864, 7.868, 6.308], [9.899, 2.195, 11.771], [1.58, 6.383, 10.414], [5.533, 2.681, 6.645], [7.373, 4.471, 6.005], [2.384, 2.802, 8.861], [1.24, 8.869, 14.531], [9.38, 4.1, 10.213], [4.698, 5.14, 12.709], [10.433, 10.126, 8.536], [4.743, 10.311, 10.555], [8.672, 1.33, 9.647], [8.74, 8.546, 10.3], [3.115, 1.59, 9.63], [7.815, 7.564, 9.362], [9.747, 3.645, 5.356], [7.304, 3.575, 8.449], [9.928, 2.061, 5.736], [5.891, 6.089, 12.163], [9.785, 8.833, 12.731], [4.35, 5.27, 8.765], [6.373, 3.944, 7.156], [2.643, 8.778, 10.282], [0.784, 9.171, 7.524], [3.167, 4.187, 8.646], [1.651, 5.799, 11.932], [0.882, 4.385, 11.975], [6.188, 0.344, 5.626], [8.029, 0.079, 7.472], [1.421, 7.861, 8.21], [0.112, 3.406, 10.961], [2.064, 2.247, 7.398], [4.922, 0.519, 7.979], [5.861, 3.388, 10.86], [10.311, 8.581, 6.387], [8.949, 4.845, 6.138], [3.718, 6.763, 8.845], [0.926, 6.785, 12.972], [7.217, 8.323, 12.398], [8.519, 4.587, 8.983], [4.589, 0.98, 9.481], [1.906, 10.106, 6.841], [2.13, 1.106, 6.264], [8.454, 1.674, 11.21], [5.07, 1.144, 6.479], [5.334, 5.141, 7.497], [3.686, 9.392, 11.348], [4.572, 8.215, 11.969], [5.552, 2.167, 9.882], [7.971, 5.978, 9.564], [7.746, 10.481, 5.866], [3.649, 1.097, 5.681], [9.071, 6.394, 5.633], [5.308, 4.721, 10.011], [5.023, 3.621, 12.242], [9.815, 1.931, 7.366], [0.899, 1.515, 5.266], [7.482, 1.788, 19.827], [9.45, 4.824, 7.695], [9.256, 0.728, 8.304], [8.181, 7.773, 7.793], [7.981, 8.925, 5.426], [3.212, 5.59, 12.279], [7.337, 2.866, 11.395], [8.751, 1.072, 5.149], [0.165, 7.958, 13.767], [6.313, 7.774, 9.996], [1.078, 2.989, 9.757], [1.602, 4.716, 18.558], [7.05, 9.765, 24.413], [5.056, 7.765, 19.295], [8.8, 7.181, 23.314], [5.297, 1.929, 23.312], [3.694, 5.158, 20.824], [5.297, 7.178, 23.316], [5.029, 6.001, 16.595], [7.078, 5.59, 20.71], [5.21, 1.499, 21.138], [6.725, 4.794, 16.892], [8.558, 4.259, 20.869], [1.796, 0.56, 24.783], [10.089, 2.698, 15.532], [10.552, 5.772, 22.835], [1.866, 4.41, 21.081], [10.549, 9.767, 24.414], [1.797, 7.179, 23.319], [10.545, 11.021, 22.83], [9.854, 6.187, 19.165], [4.396, 0.93, 18.747], [3.546, 11.016, 22.828], [10.549, 4.515, 24.416], [7.049, 3.042, 23.024], [1.796, 3.366, 24.84], [5.19, 6.78, 21.166], [8.137, 10.292, 16.925], [8.989, 4.212, 17.289], [7.026, 4.27, 18.861], [8.8, 8.616, 24.841], [5.172, 3.53, 17.391], [5.297, 0.557, 24.785], [5.521, 2.745, 19.44], [10.549, 8.298, 23.024], [8.612, 9.354, 21.011], [2.801, 5.513, 15.809], [8.796, 0.558, 24.789], [3.62, 10.679, 20.701], [8.799, 1.93, 23.314], [3.549, 9.765, 24.412], [7.102, 10.444, 20.672], [1.798, 8.619, 24.843], [5.38, 9.409, 20.497], [6.961, 7.032, 19.192], [7.05, 11.015, 22.828], [3.547, 8.291, 23.027], [3.645, 3.519, 19.469], [6.249, 0.522, 16.658], [8.752, 6.818, 21.24], [3.347, 4.591, 17.551], [10.548, 3.049, 23.021], [10.452, 5.294, 20.775], [3.038, 8.734, 19.513], [7.049, 8.292, 23.025], [8.795, 5.807, 24.786], [8.839, 3.087, 19.104], [5.516, 4.193, 20.931], [1.746, 7.087, 21.026], [5.298, 3.365, 24.838], [3.544, 5.764, 22.832], [8.983, 8.008, 19.475], [3.947, 6.062, 18.997], [7.046, 5.766, 22.83], [3.547, 3.042, 23.025], [5.296, 5.807, 24.788], [3.547, 4.514, 24.416], [8.8, 3.366, 24.842], [1.795, 1.931, 23.31], [10.465, 3.266, 20.241], [5.298, 8.616, 24.839], [7.048, 4.513, 24.414], [1.798, 5.808, 24.795], [10.119, 10.64, 16.52], [9.67, 7.281, 14.898], [1.725, 8.505, 20.342], [7.813, 8.922, 15.393], [2.376, 2.656, 17.346], [7.596, 3.583, 15.436], [2.39, 10.502, 16.685], [0.181, 1.986, 18.285], [4.089, 6.234, 15.336], [8.817, 3.077, 16.229], [7.66, 6.45, 16.07], [1.639, 2.959, 19.335], [3.949, 7.601, 14.829], [8.299, 1.931, 17.176], [0.472, 8.67, 19.516], [4.291, 10.489, 15.045], [2.897, 10.149, 12.532], [9.097, 8.155, 17.257], [4.901, 8.8, 17.545], [8.542, 7.665, 15.906], [1.916, 9.587, 21.397], [4.539, 10.492, 17.013], [4.783, 5.204, 14.336], [2.246, 1.64, 20.632], [7.719, 9.748, 18.741], [1.645, 1.299, 14.615], [2.573, 10.237, 14.41], [1.014, 1.351, 16.548]]}, "run_times": ["melt and quench of 2 cells with the learned potential PET-MAD, 64 runs (172 atoms): 2,159 to 6,848 s each on 4 vCPUs (AMD EPYC, Intel Xeon).", "r²SCAN relaxation, 127 runs (172 atoms): 137 to 785 s each on 16 vCPUs (AMD EPYC, Intel Xeon).", "HSE06 single point, 4 runs (172 atoms): 536 to 922 s each on 16 vCPUs (AMD EPYC, Intel Xeon)."]}